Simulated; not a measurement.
{"formula": "CaLaCu3", "space_group": "Cmcm", "property": "electric field gradients and quadrupole couplings", "method": {"name": "r²SCAN", "program": "dft", "known_error": "In our tests on 74 crystals, 83 quadrupole couplings of various elements lay typically 10% from the measured ones, and within 25% four times in five, though small ones can be far off."}, "notes": ["The gradients are for atoms at rest. Vzz is the tensor's principal value of largest size. A coupling is the size of eQVzz/h, for the isotope's tabulated quadrupole moment Q (Stone, IAEA, INDC(NDS)-0833, 2021). A site's number counts its element's sites in the structure's order."], "caution": "Some of these results are doubtful; see the notes after them.", "structure": {"cell": {"a": 3.977, "b": 25.858, "c": 4.259}, "sites": [["Ca", "4c", 0, 0.2036, 0.25], ["La", "4c", 0, 0.9289, 0.25], ["Cu", "4c", 0, 0.3327, 0.25], ["Cu", "4c", 0, 0.524, 0.25], ["Cu", "4c", 0, 0.6191, 0.25]], "relaxed_in": "r²SCAN", "starting_structure": "a calculated one from the Alexandria database"}, "values": {"sites": {"Ca": {"Vzz_1e21_V_per_m2": -0.7, "asymmetry": 0.22, "isotope": "43Ca", "quadrupole_coupling_size_MHz": 0.69, "highest_NQR_line_MHz": 0.147}, "La": {"Vzz_1e21_V_per_m2": -1.99, "asymmetry": 0.25, "isotope": "139La", "quadrupole_coupling_size_MHz": 9.93, "highest_NQR_line_MHz": 2.11}, "Cu1": {"Vzz_1e21_V_per_m2": -3.3, "asymmetry": 0.98, "isotope": "63Cu", "quadrupole_coupling_size_MHz": 17.6, "highest_NQR_line_MHz": 10.1}, "Cu2": {"Vzz_1e21_V_per_m2": 5.65, "asymmetry": 0.0, "Vzz_axis": "along a", "isotope": "63Cu", "quadrupole_coupling_size_MHz": 30.1, "highest_NQR_line_MHz": 15.0}, "Cu3": {"Vzz_1e21_V_per_m2": 5.32, "asymmetry": 0.05, "Vzz_axis": "along a", "isotope": "63Cu", "quadrupole_coupling_size_MHz": 28.3, "highest_NQR_line_MHz": 14.2}}}, "ground_state": {"method": "r²SCAN", "program": "dft", "energy_above_hull_meV_per_atom": 12, "magnetic_order": "none"}, "notes_on_the_results": {"notes": ["By Löwdin's projections, Cu1's d orbitals hold 9.77 electrons, and dxy + dx²−y² − (dxz + dyz)/2 − dz² is 0.00, with z along the axis of Vzz; Cu2's d orbitals hold 9.73 electrons, and dxy + dx²−y² − (dxz + dyz)/2 − dz² is 0.00, with z along the axis of Vzz; Cu3's d orbitals hold 9.75 electrons, and dxy + dx²−y² − (dxz + dyz)/2 − dz² is 0.00, with z along the axis of Vzz. These counts move charge from anions to cations, so they compare only between sites with like neighbours, and to about 0.03 electron. A positive imbalance makes Vzz more positive, but uneven p orbitals, which aren't counted, often outweigh it.", "At Ca and La, a coarser mesh of k-points may change the gradient by up to a quarter, or by 0.04 × 10²¹ V/m² where it is small.", "Where the asymmetry is near 1, Vzz's sign and axis say little."]}, "run_times": {"this_property": ["r²SCAN single point with electric field gradients, 2 runs (10 atoms): 21 s (960 k-points) and 53 s (2,375 k-points) on 16 vCPUs.", "r²SCAN single point (10 atoms, 560 k-points): 30 s on 16 vCPUs (Intel Xeon).", "Together these used 28 vCPU-minutes."]}}